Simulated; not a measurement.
{"formula": "Li8TaNb7O24", "space_group": "R3", "property": "point defect", "of": {"defect": "N on O's site", "site": ["O", "9b", 0.1497, 0.6719, 0.7173]}, "method": {"name": "HSE06 supercell at one k-point, with the atoms relaxed from where r²SCAN left them after a search in PBEsol, and corrected for its size, with r²SCAN's changes of energy in a larger supercell of 160 atoms", "program": "VASP 6.6.1, with our DFT code for the band gap and the permittivities, and pydefect 0.10.1 for the correction", "known_error": "Only two deep acceptors' levels were checked, which were 0.06 and 0.13 eV deeper than measured; those tests had no larger supercell and no relaxation in the hybrid."}, "notes": ["But for a few atoms, the crystal's cell is nearly 4 copies of a smaller one. The smaller cell's bands and phonon branches are folded into this one's zone, so a gap may be direct, or a state or mode lie at Γ, only by that folding.", "In such a compound of Nb and Ta, HSE06's gap may be too wide as well as too narrow, and the levels' depths err with it.", "The remaining notes are on the crystal's structure and ground state.", "In a wide-gap oxide of Ti, V, Nb, Ta, Mo or W, the gap in r²SCAN is typically 0 to 15% below the measured edge of absorption, by our tests."], "caution": "Some of these results are doubtful; see the notes after them.", "values": {"host_band_gap_eV": 5.13, "stable_charges": null, "transition_levels": [{"charges": "+3/+2", "above_valence_band_eV": 2.13, "below_conduction_band_eV": 3.0}, {"charges": "+2/-1", "above_valence_band_eV": null, "below_conduction_band_eV": null}]}, "structure": {"cell": {"a": 10.274, "c": 13.874}, "sites": [["Li", "3a", 0, 0, 0], ["Li", "3a", 0, 0, 0.4978], ["Li", "9b", 0.0001, 0.4999, 0.4984], ["Li", "9b", 0.1666, 0.8326, 0.3323], ["Ta", "3a", 0, 0, 0.7836], ["Nb", "3a", 0, 0, 0.2802], ["Nb", "9b", 0.0021, 0.5017, 0.281], ["Nb", "9b", 0.1666, 0.8334, 0.1135], ["O", "9b", 0.0222, 0.1717, 0.2171], ["O", "9b", 0.022, 0.3508, 0.7168], ["O", "9b", 0.0225, 0.6721, 0.2174], ["O", "9b", 0.0237, 0.8515, 0.7173], ["O", "9b", 0.1494, 0.4777, 0.217], ["O", "9b", 0.1497, 0.6719, 0.7173], ["O", "9b", 0.1616, 0.0185, 0.8834], ["O", "9b", 0.1615, 0.1445, 0.3839]], "relaxed_in": "r²SCAN", "starting_structure": "an ordered model of a disordered alloy, made by putting other elements into a structure from the Materials Project or the Crystallography Open Database and relaxing it with the learned potential PET-OMat"}, "ground_state": {"method": "r²SCAN", "program": "our DFT code", "energy_above_hull_meV_per_atom": 0, "magnetic_order": "none"}, "notes_on_the_results": {"notes": ["Charges from +3 to −1 were calculated, in a supercell of 80 atoms whose images lie 10.3 Å apart. There, at one mean-value k-point, away from Γ, VASP relaxed 139 defect structures with PBEsol, and then, with r²SCAN, the best at each charge that the defect held. A relaxation stops, often at its first step in the second functional, once it is predicted to gain under 4 meV more in the first or 8 meV in the second, and that gain is counted. One that runs out of steps may have up to 50 meV left. The size correction (after Kumagai and Oba) uses a static permittivity of 25 to 40 by axis. Each of three sites of O had its own search through the charges. The numbers here are for the site O6, on which the defect costs least in r²SCAN, to within 0.05 eV, at a charge of +2. Of the eight sites that O has, only three were calculated.", "VASP then relaxed the perfect cell and five of the defect's structures in HSE06, on the same lattice. The perfect cell's atoms moved by up to 0.03 Å, which gained 0.15 eV, and the defect's structures were given the same moves beforehand. The valence-band top is the perfect cell's highest level, moved by r²SCAN's step from its k-point to the true top. The gap of 5.13 eV is HSE06's by our DFT code on r²SCAN's structure, plus the 0.09 eV by which relaxing widened it at the cell's k-point. These values leave out spin–orbit coupling, which narrows the ground state's gap by 0.05 eV.", "The study in r²SCAN has these doubts. The closed shell at a charge of +1 came out unstable beside a stable open one, from whose structure it wasn't started. So a lower form or spin of it may have been missed, and its energy and levels aren't settled. The hybrid started only from its structures, so a level beside a charge of +1 isn't settled here either.", "With r²SCAN, VASP also relaxed the states that are stable or nearly so in a larger supercell, of 160 atoms whose images lie 12.7 Å apart, and corrected them likewise. That changed their energies by +0.22 eV at +3, +0.13 eV at +2, +0.07 eV at +1, +0.01 eV at 0 and 0.00 eV at −1. HSE06 wasn't run in that cell, and its energies at those charges are given the same changes.", "As the Fermi level rises through the gap, the defect's charge seems to go from +3 to +2, then −1. (+3/+2) lies 2.13 eV above the valence-band top and 3.00 eV below the conduction-band bottom. (+2/−1) isn't settled, and came out 2.25 eV above the valence-band top and 2.88 eV below the conduction-band bottom. It takes more than one electron at once (negative U), and there the charge +1 lies 0.40 eV higher and 0 lies 0.32 eV higher.", "Counting from the valence-band top, the study from r²SCAN's energies, in HSE06's gap of 5.04 eV on r²SCAN's structure, has (+3/+2) at 1.89 eV; (+2/−1) at 2.18 eV. Not all of that study's levels are settled.", "At a charge of −1, it has 2 Nb at 1.84 to 2.00 Å and 2 Li at 2.07 to 2.22 Å, where O had 2 Nb at 1.86 to 2.14 Å and 2 Li at 2.05 to 2.25 Å. At a charge of +2, with one unpaired electron and 85% of the atoms' spin on one N and one O, it has 1 O at 1.34 Å and 2 Li at 2.16 to 2.25 Å, where O had 2 Nb at 1.86 to 2.14 Å and 2 Li at 2.05 to 2.25 Å (of which 2 Nb are now 2.20 to 2.51 Å away), and lies 0.6 Å off the site, and one O atom has moved 1.1 Å towards the defect's site. At a charge of +3, it has 2 O at 1.44 Å and 1 Li at 2.13 Å, where O had 2 Nb at 1.86 to 2.14 Å and 2 Li at 2.05 to 2.25 Å (of which 1 Li is now 2.52 Å away and 2 Nb are now 2.19 to 3.64 Å away), and lies 1.4 Å off the site, and one O atom has moved 0.7 Å towards the defect's site.", "The defect's own relaxation in HSE06 gained 0.03 eV at +3, 0.02 eV at +2, 0.02 eV at +1, 0.01 eV at 0 and 0.01 eV at −1.", "The following capture's numbers are only for information, and aren't settled, since one of its two states isn't counted as stable. At a charge of 0 the defect can capture an electron from the conduction-band bottom, which frees 3.20 eV. The atoms then move, by 2.2 amu^½ Å in mass-weighted distance, and give 1.29 eV to phonons, so the emission peaks at 1.91 eV. Of that relaxation, 0.39 eV is the correction for the cell's size, mostly for the ions' polarisation beyond it. The motion and its forces are only those within the cell. By the forces that set off that motion, the phonons' mean energy is 66 meV, and so the Huang–Rhys factor is 20. That makes the band 0.69 eV wide at half its height in the cold, and 0.74 eV at 300 K. The two states' parabolas cross 0.71 eV up, which is the classical barrier to capture without light. Any error in HSE06's gap passes into these energies. This capture is at the level (0/−1), 1.93 eV above the valence-band top and 3.20 eV below the conduction-band bottom. That isn't among the levels above, since the state at a charge of 0 misses being stable by 0.32 eV where it comes nearest. In that state, with one unpaired electron and 73% of the atoms' spin on one N, it has 2 Nb at 1.98 to 2.13 Å and 2 Li at 2.08 to 2.32 Å, where O had 2 Nb at 1.86 to 2.14 Å and 2 Li at 2.05 to 2.25 Å.", "The levels on the other sites are only for information, and are from r²SCAN's energies in the first supercell, counted from HSE06's valence-band top. On O3 it costs 0.01 eV more in mid-gap, and has (+3/+2) at 1.96 eV; (+2/−1) at 2.22 eV. On O7 it costs 0.07 eV more in mid-gap, and has (+3/+2) at 1.90 eV; (+2/−1) at 2.22 eV.", "No charge more positive than +3 was calculated, though it may reach one, so a level may be missing. Only the nearest neighbours are listed, so longer bonds may be left out. An element's sites are numbered in the order in which the structure lists them."]}, "run_times": {"this_property": ["Our DFT code, HSE06 single point with band energies (40 atoms, 3×3×3 k-mesh, bands at 6 k-points): 4.4 min on 16 vCPUs (AMD EPYC).", "Our DFT code, r²SCAN single point with band energies (40 atoms, 54 k-points, bands at 4 k-points): 17 s on 16 vCPUs (AMD EPYC).", "Our DFT code, r²SCAN DFPT Γ-point phonons, permittivity and Born charges with their ground state (40 atoms, 3×3×3 k-mesh, further k-points of its own for the field's response): 2.0 min on 16 vCPUs (AMD EPYC).", "pydefect, finite-size charge corrections, 149 runs: 2 to 4 s each on 4 vCPUs, summing to 5.9 min.", "Its runs, timed or not, include those on the perfect crystal, and the semilocal search for the defect's structures."]}}